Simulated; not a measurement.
{"step": "Ge–F + H₂O → Ge–OH + HF", "site": "a dangling bond on Ge, backed by two Si and one Ge", "place": "1.4 Å into the Si₀.₅Ge₀.₅ from interface 1, relaxed Si₀.₅Ge₀.₅(001) under SiO₂", "stack": "SiO₂ on relaxed Si₀.₅Ge₀.₅(001)", "series": ["water at one passivated site (at H107, a dangling bond on Ge, backed by two Si and one Ge) in a stack of SiO₂ on relaxed Si₀.₅Ge₀.₅(001), by the passivant"], "model": "The clean cell has 212 atoms and is 11.1 × 11.1 Å in the plane. It repeats 18 Å of Si₀.₅Ge₀.₅ and 12 Å of amorphous SiO₂, with no vacuum. In the plane the Si₀.₅Ge₀.₅ has r²SCAN's lattice constant (a = 5.550 Å). The alloy is ordered, but its atoms that bond to the film's anions are all Si, and those that bear H are Ge. Its band edges are those of a 16-atom cell, which in r²SCAN lay within 0.06 eV (about 10% of the gap) of the mean of six random 64-atom ones. The film is one small, fully bonded network of about 2.2 g/cm³, which stands in for the glass. The channel's atoms with one, two and three bonds to O number 5, 2 and 1 at interface 1, and 4, 3 and 2 at interface 2. The cell is one of 48 networks that were annealed by switching bonds under a model of springs, with four H atoms on chosen sorts of site. The learned potential PET-MAD relaxed the lowest, and r²SCAN chose among eight for a low energy, a clean gap, a small field in the channel and a usual density. The cell was aged until 47 anneals and pushes with PET-MAD proposed nothing that r²SCAN put 0.01 eV lower. r²SCAN then relaxed its atoms and its period. A real interface has many local structures, and this is only one.", "method": "Plane-wave PAW DFT in our DFT code, with waves that fade out about a cutoff of 510 eV and end at 561, the one k-point (¼, ¼, ¼) and 0.01 eV of Gaussian smearing. A model of springs sketched routes for this step, with its possible partners and the sides from which they meet. A learned potential followed those, and proposed 3 routes. The meta-GGA r²SCAN took a single point at each one's top, and relaxed the ends of each, with all atoms free in a fixed lattice. It ran a climbing-image nudged elastic band of five inner images on 2 of them, and the one with about the lowest top is given, with a preference for the named bonds and for low ends. The screened hybrid HSE06 then relaxed that route's ends and band again. The values in the double range-separated hybrid HISS are single points on HSE06's structures. The values in r²SCAN+rVV10 and the GGA RPBE are single points on r²SCAN's structures. The periodic images of each stage's fitted dipole are removed by this study's own model of layered dielectrics. Every functional's start, top and end were solved with a search for lower electronic states. This is one step at one site of one model, and another mechanism can be lower. The energies have no vibrations, tunnelling or temperature.", "known_errors": "Against 10 measured activation energies of H₂'s reaction with dangling bonds and of the H's loss, with zero-point terms, HSE06 was 0.35 eV off on average (16% of their size). That missed our marks, but beat predicting no change between like cases. The others' mean misses were: HISS 0.36 eV (17%), r²SCAN 0.39 eV (18%). At the Si and Ge of a channel, its barriers counted from H₂ in the gas were on average 0.33 eV too low (21%), and its energies to free an H atom 0.48 eV too high (18%). Some of the measured barriers count from H₂ dissolved in the oxide, which could move that first error by 0.1 eV (6%) either way. Those are all in Si, SiGe, SiC or SiO₂, and no other material's, passivant's or step's energy was checked. In 162 cases drawn at random, a wider search from another seed found a top over 0.1 eV lower in r²SCAN for 11, by up to 1.05 eV (65% of its barrier). In 124 cases, VASP's r²SCAN barrier on the same structures differed by 0.01 eV on average (0.9%). A site alone was relaxed once from the clean stack's structure, with no search for lower forms. ", "conventions": "The reaction energy is the end's less the start's. Each is this route's own local minimum, with the reactants or the products side by side, and their lowest form can lie well under it. Atoms keep their numbers in the clean stack, but for added ones and the site's own H, which follow those, and z runs across the layers. Each near atom is given in one periodic image, so a bond may cross the cell's edge. An IAO charge is an atom's charge in our DFT code's intrinsic atomic orbitals.", "bonds_in_HSE06": {"broken": ["Ge100–F213", "O214–H216"], "formed": ["Ge100–O214", "F213–H216"]}, "barrier_eV": {"HSE06": 1.03, "HISS": 1.13, "r²SCAN": 1.0, "r²SCAN+rVV10": 0.99, "RPBE": 0.9}, "reverse_barrier_eV": {"HSE06": 0.85, "HISS": 0.96, "r²SCAN": 0.8, "r²SCAN+rVV10": 0.79, "RPBE": 0.66}, "reaction_energy_eV": {"HSE06": 0.18, "HISS": 0.17, "r²SCAN": 0.2, "r²SCAN+rVV10": 0.2, "RPBE": 0.25}, "eV over the neutral passivated site alone and H₂O in the gas": {"start": {"HSE06": 0.0, "HISS": -0.07, "r²SCAN": -0.23, "r²SCAN+rVV10": -0.45, "RPBE": 0.48}, "top": {"HSE06": 1.03, "HISS": 1.07, "r²SCAN": 0.77, "r²SCAN+rVV10": 0.54, "RPBE": 1.38}, "end": {"HSE06": 0.18, "HISS": 0.1, "r²SCAN": -0.03, "r²SCAN+rVV10": -0.25, "RPBE": 0.72}}, "agreement_of_the_functionals": {"spread_of_the_barrier": "0.23 eV, or 22% of HSE06's barrier", "all_give_the_reaction_energy_one_sign": true}, "paths": {"HSE06": {"distance_along_it_angstrom": [0.0, 1.33, 2.82, 4.54, 6.16, 7.4, 9.42], "uncorrected_energy_eV": [0.0, 0.24, 1.03, 0.69, 0.71, 0.65, 0.18], "lengths_angstrom": {"Ge100–F213": [1.79, 1.79, 2.32, 3.21, 3.39, 3.5, 3.93], "Ge100–O214": [3.22, 3.21, 2.5, 2.01, 1.91, 1.83, 1.82], "F213–H216": [1.73, 1.84, 2.28, 1.87, 1.35, 1.0, 0.96], "O214–H216": [0.97, 0.96, 0.97, 0.98, 1.01, 1.33, 1.55]}}, "r²SCAN": {"distance_along_it_angstrom": [0.0, 1.22, 2.72, 4.45, 6.2, 7.91, 9.66], "uncorrected_energy_eV": [0.0, 0.2, 1.0, 0.7, 0.6, 0.48, 0.2], "lengths_angstrom": {"Ge100–F213": [1.8, 1.8, 2.33, 3.2, 3.32, 3.76, 3.95], "Ge100–O214": [3.26, 3.23, 2.51, 2.01, 1.95, 1.82, 1.82], "F213–H216": [1.73, 1.81, 2.26, 1.84, 1.4, 0.99, 0.97], "O214–H216": [0.97, 0.97, 0.97, 0.99, 1.01, 1.41, 1.56]}}}, "hydrogen's_vibrations_in_r²SCAN": {"moving_atoms_with_all_others_held": ["H216"], "harmonic_modes_per_cm": {"start": [626, 1155, 3530], "top": [583, 1214, 3527], "end": [820, 971, 3010]}, "note": "The top's unstable mode needs atoms that are held here, so it isn't among these, and the top's zero-point term keeps a mode too many.", "zero_point_energy_to_add_eV": {"barrier": {"H": 0.001, "D": 0.001}, "reverse_barrier": {"H": 0.032, "D": 0.023}, "reaction_energy": {"H": -0.032, "D": -0.022}}}, "rates": {"about": "Estimates as (kT/h) exp(−barrier/kT), with any zero-point term above, and with no entropy or tunnelling. They are for atoms that already lie as at that end, so the supply of a reactant isn't in them. A barrier under 0.15 eV has none, nor has a path with no top between its ends, or an end that is held or that lies over a dip. The isotope ratio is from the harmonic partition functions of the modes above. An error of 0.1 eV is a factor of 18 at 125 °C, and of 6 at 400 °C.", "forward at 125 °C": {"log10_per_second": {"HSE06": -0.1, "HISS": -1.4, "r²SCAN": 0.2, "r²SCAN+rVV10": 0.4, "RPBE": 1.5}, "spread_in_decades": 2.9, "rate_over_that_with_D_for_every_moving_H": 1.0}, "forward at 400 °C": {"log10_per_second": {"HSE06": 5.4, "HISS": 4.7, "r²SCAN": 5.7, "r²SCAN+rVV10": 5.7, "RPBE": 6.4}, "spread_in_decades": 1.7, "rate_over_that_with_D_for_every_moving_H": 1.0}, "reverse at 125 °C": {"log10_per_second": {"HSE06": 1.8, "HISS": 0.4, "r²SCAN": 2.4, "r²SCAN+rVV10": 2.5, "RPBE": 4.2}, "spread_in_decades": 3.8, "rate_over_that_with_D_for_every_moving_H": 0.7}, "reverse at 400 °C": {"log10_per_second": {"HSE06": 6.5, "HISS": 5.7, "r²SCAN": 6.9, "r²SCAN+rVV10": 7.0, "RPBE": 8.0}, "spread_in_decades": 2.3, "rate_over_that_with_D_for_every_moving_H": 0.8}}, "electrons_in_HSE06": {"gap of Si₀.₅Ge₀.₅, eV": 0.93, "start": {"iao_charges": {"F213": -0.52, "O214": -0.79, "H215": 0.38, "H216": 0.39, "Ge100": 0.44}}, "top": {"iao_charges": {"F213": -0.55, "O214": -0.72, "H215": 0.4, "H216": 0.39, "Ge100": 0.37}}, "end": {"iao_charges": {"F213": -0.53, "O214": -0.77, "H215": 0.38, "H216": 0.44, "Ge100": 0.39}}}, "ends_in_HSE06": {"start": [{"atom": "F213", "bonds_angstrom": {"Ge100": 1.79}}, {"atom": "O214", "bonds_angstrom": {"H215": 0.961, "H216": 0.967}, "bond_angles_degrees": [108.0]}, {"atom": "H215", "bonds_angstrom": {"O214": 0.961}}, {"atom": "H216", "bonds_angstrom": {"O214": 0.967}}, {"atom": "Ge100", "bonds_angstrom": {"F213": 1.79, "Si92": 2.364, "Si97": 2.423, "Ge93": 2.448}, "bond_angles_degrees": [95.9, 103.2, 105.5, 112.1, 115.6, 121.2]}], "end": [{"atom": "F213", "bonds_angstrom": {"H216": 0.959}}, {"atom": "O214", "bonds_angstrom": {"H215": 0.968, "Ge100": 1.816}, "bond_angles_degrees": [117.1]}, {"atom": "H215", "bonds_angstrom": {"O214": 0.968}}, {"atom": "H216", "bonds_angstrom": {"F213": 0.959}}, {"atom": "Ge100", "bonds_angstrom": {"O214": 1.816, "Si92": 2.367, "Si97": 2.444, "Ge93": 2.476}, "bond_angles_degrees": [97.3, 99.7, 106.1, 108.5, 118.4, 123.8]}]}, "near_atoms_in_HSE06_angstrom": {"start": {"H216": [-0.46, -0.5, -0.51], "O214": [-0.3, -1.31, -1.01], "H215": [-0.77, -2.03, -0.58], "O156": [0.9, 0.88, 1.49], "F213": [-0.66, 1.21, -0.51], "O201": [2.22, -0.19, -0.6], "Si123": [2.33, 0.38, 0.91], "O185": [-0.37, -1.32, 2.17], "Si124": [0.08, 0.14, 2.68], "Ge100": [-0.69, 1.64, -2.24], "Si103": [2.63, -1.38, -1.66], "O203": [-1.22, 0.93, 3.18], "O182": [-3.3, -1.15, -0.23], "Si92": [-1.75, -0.22, -3.24], "O183": [-0.07, 3.94, -0.23], "O189": [-1.1, -3.82, -0.54], "Si117": [-1.47, 3.86, 0.58], "O165": [-1.14, 3.2, 2.0], "Ge93": [1.4, 2.54, -3.14], "Si99": [-3.53, -0.97, -1.87], "Ge95": [1.18, -2.86, -2.97], "O188": [-1.36, -3.7, 2.12], "Si132": [-1.77, 2.46, 3.27], "O195": [-2.58, 3.21, -0.41], "O190": [-3.67, -1.61, 2.37], "Si133": [-1.99, -4.24, 0.75], "Si97": [-2.41, 3.34, -2.06], "Si98": [-0.11, -4.5, -1.73], "O198": [-3.37, 2.6, 3.08], "O154": [5.48, 1.14, -0.47], "Si127": [-4.96, 2.67, 2.83], "O196": [-5.53, 1.18, 3.06]}, "top, those over 0.1 Å from the start": {"H216": [0.0, 0.0, 0.0], "O214": [-0.46, -0.4, -0.75], "H215": [-1.3, -0.7, -0.39], "O156": [0.9, 0.8, 1.39], "F213": [-1.27, 1.89, 0.13], "Ge100": [-0.83, 1.65, -2.14], "O182": [-3.26, -1.26, -0.27], "O183": [0.05, 3.76, -0.34], "O189": [-1.03, -3.61, -0.61], "Si117": [-1.38, 3.64, 0.47], "O165": [-1.17, 3.39, 2.07], "Ge93": [1.35, 2.49, -3.04], "O195": [-2.78, 3.57, -0.46], "O190": [-3.6, -1.75, 2.32], "Si133": [-1.84, -4.26, 0.66], "Si97": [-2.53, 3.47, -2.07]}, "end, those over 0.1 Å from the start": {"H216": [-2.21, 0.97, 0.43], "O214": [-0.92, 1.01, -0.44], "H215": [-0.15, 1.11, 0.14], "F213": [-2.93, 1.03, 1.06], "O201": [2.1, -0.26, -0.58], "O185": [-0.24, -1.26, 2.27], "Si124": [0.13, 0.22, 2.75], "Ge100": [-0.74, 1.57, -2.15], "O203": [-1.16, 1.0, 3.26], "O182": [-3.3, -1.26, -0.3], "O183": [-0.03, 3.85, -0.24], "O189": [-1.08, -3.68, -0.6], "O188": [-1.38, -3.53, 2.07], "O195": [-2.6, 3.38, -0.43], "Si133": [-1.94, -4.14, 0.7], "O198": [-3.38, 2.7, 3.19]}}, "other_routes_in_r²SCAN": ["Its top lies 0.01 eV under the given one's."], "run_times": ["r²SCAN relaxation in our DFT code (212 atoms): 49 s on 16 vCPUs (AMD EPYC).", "r²SCAN single point with a search for lower states in our DFT code, 2 runs (212 atoms): 141 to 142 s each on 16 vCPUs (AMD EPYC).", "sketches of the reaction's routes from a model of springs: 3 s on 2 vCPUs (Intel Xeon).", "searches for saddles and their ends with a learned potential, and not DFT (215 atoms): 78 s on one shared H100.", "r²SCAN single point in our DFT code, 3 runs (215 atoms): 41 to 87 s each on 16 vCPUs (AMD EPYC, Intel Xeon).", "r²SCAN relaxation of a reaction's end in our DFT code, 7 runs (212 to 215 atoms): 71 to 289 s each on 16 vCPUs (AMD EPYC, AMD EPYC 9755, Intel Xeon, Intel Xeon Platinum 8488C).", "r²SCAN elastic band in our DFT code, 2 runs (215 atoms): 47 to 50 s each on one H100.", "r²SCAN single point with a search for lower states in our DFT code, 3 runs (215 atoms): 12 s each on one H100.", "HSE06 relaxation in our DFT code (212 atoms): 384 s on 16 vCPUs (AMD EPYC).", "HSE06 single point with a search for lower states in our DFT code, 5 runs (212 to 215 atoms): 33 to 36 s each on one H100.", "HSE06 relaxation of a reaction's end in our DFT code, 3 runs (212 to 215 atoms): 14 to 18 s each on one H100.", "HSE06 elastic band in our DFT code (215 atoms): 119 s on one H100.", "HISS single point with a search for lower states in our DFT code, 4 runs (212 to 215 atoms): 48 to 51 s each on one H100.", "HISS single point with a search for lower states in our DFT code (212 atoms): 56 s on one H200.", "RPBE single point with a search for lower states in our DFT code, 3 runs (215 atoms): 10 s each on one H100.", "RPBE single point with a search for lower states in our DFT code, 2 runs (212 atoms): 74 to 116 s each on 16 vCPUs (AMD EPYC, Intel Xeon).", "r²SCAN+rVV10 single point with a search for lower states in our DFT code, 3 runs (215 atoms): 11 to 12 s each on one H100.", "r²SCAN+rVV10 single point with a search for lower states in our DFT code, 2 runs (212 atoms): 106 to 329 s each on 16 vCPUs (AMD EPYC, Intel Xeon).", "r²SCAN displacements of hydrogen in our DFT code, 3 runs (215 atoms): 256 to 260 s each on 16 vCPUs (AMD EPYC 9755, Intel Xeon 6975P-C)."]}